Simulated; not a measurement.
{"formula": "BiVO4", "space_group": "I4_1/amd", "property": "large polarons", "method": {"name": "r²SCAN, by Fröhlich's model and Feynman's solution of it, from the band masses, the Born charges and the vibrations at Γ", "program": "dft", "known_error": "In our tests on six simple semiconductors and halides, the electrons' coupling lay within 20% of the value that follows from measurements in five (listed by Devreese, arXiv:cond-mat/0004497) and was half of it in CuCl (whose measured phonon we took from memory), and holes, edges of d or f bands and compounds of Pb, Bi or Po weren't tested."}, "notes": ["Spin–orbit coupling is left out. Where the edge is made of the p, d or f levels of Bi, it can change a mass severalfold, and the other values change with the mass.", "Masses are in electron masses, at the polar phonons' energy from each band edge, and α is the Fröhlich coupling. The model leaves out short-range forces, which can trap a carrier whatever its α.", "Here k is in the reciprocal vectors of the cell that is given.", "The remaining notes are on the crystal's structure and ground state.", "With spin–orbit coupling a gap in r²SCAN is usually too narrow, so it needn't be nearer the real one than the gap without."], "caution": "Some of these results are doubtful; see the notes after them.", "values": {"electron_frohlich_coupling": 4.69, "electron_polaron_binding_meV": 239, "electron_polaron_mass_m_e": null, "hole_frohlich_coupling": 2.95, "hole_polaron_binding_meV": 147, "hole_polaron_mass_m_e": 1.7, "mean_longitudinal_polar_phonon_meV": 49}, "structure": {"origin_choice": 2, "cell": {"a": 7.303, "c": 6.441}, "sites": [["Bi", "4a", 0, 0.75, 0.125], ["V", "4b", 0, 0.25, 0.375], ["O", "16h", 0, 0.069, 0.2059]], "relaxed_in": "r²SCAN", "starting_structure": "a measured one from the Crystallography Open Database"}, "ground_state": {"method": "r²SCAN", "program": "dft", "energy_above_hull_meV_per_atom": 0, "magnetic_order": "none"}, "notes_on_the_results": {"notes": ["ε∞ is 5.34 and ε₀ is 50.8, and 1/ε∞ − 1/ε₀, as a mean over directions, is 0.169. The longitudinal polar modes that screen most lie between 28 and 113 meV. One mean stands for them only roughly.", "Electrons, at a point near k = (0.04, 0, 0.64): the conductivity mass is 1.4, and α uses ⟨√m⟩² = 2.2. Summed over the polar modes, α is 4.69, and with a mean phonon of 47 meV the length √(ħ/2mω) is 6.0 Å. The polaron is bound by 239 meV, and its mass is 34. With the band's anisotropy, the coupling is taken to add to the polaron's mass as α = 7.65 would in a round band. By direction and band, the masses run from about 0.44 to 7.1 or more, so one mass stands for them only roughly. The polaron's mass counts as no value, since at so strong a coupling it rises steeply with any error in α, and the carrier may trap itself.", "Holes, at a point near k = (0, 0, 0.67): the conductivity mass is 0.79, and α uses ⟨√m⟩² = 0.93. Summed over the polar modes, α is 2.95, and with a mean phonon of 48 meV the length √(ħ/2mω) is 9.3 Å. The polaron is bound by 147 meV, and its mass is 1.7. With the band's anisotropy, the coupling is taken to add to the polaron's mass as α = 3.38 would in a round band. By direction and band, the masses run from about 0.39 to 1.7 or more, so one mass stands for them only roughly.", "The remaining notes are on the crystal's structure and ground state.", "Without spin–orbit coupling, a wide gap in r²SCAN of an oxide of Bi is typically within about 10% of the measured edge of absorption."]}, "run_times": {"this_property": ["r²SCAN DFPT Γ-point phonons, permittivity and Born charges with their ground state (12 atoms, 5×5×5 k-mesh, 6×6×6 k-mesh for the field's response in a reduced basis): 8.4 min on 16 vCPUs (Intel Xeon).", "r²SCAN single point with band energies (12 atoms, 4×4×4 k-mesh, bands at 197 k-points): 5 s on 16 vCPUs (AMD EPYC).", "r²SCAN single point with band energies, 2 runs (12 atoms, 4×4×4 k-mesh): 2 s (bands at 1 k-point) and 5 s (bands at 49 k-points) on 4 vCPUs (AMD EPYC).", "Together these used 2.3 vCPU-hours."]}}